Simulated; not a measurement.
{"formula": "Ag3HfF7", "space_group": "Cm", "property": "surface energy and band edges", "of": {"face": "(0 2 1)", "terminations": ["F, with F at 1.49 Å beneath it as cut", "F, with F at 1.07 Å beneath it as cut"]}, "method": {"name": "r²SCAN on a slab", "program": "dft"}, "notes": ["The cut isn't flat, but goes round some atoms.", "The slab's two sides differ, so its energy and stress are their means, and any pair of numbers is in the order of the terminations.", "The slab is bare and stoichiometric. A learned potential (PET-OMat) chose its cut.", "The values leave out spin–orbit coupling.", "The remaining notes are on the crystal's structure and ground state.", "r²SCAN puts Cu's and Ag's filled d levels too high, so such a compound's gap is typically 1 to 2 eV too narrow, and can close."], "caution": "Some of these results are doubtful; see the notes after them.", "structure": {"cell": {"a": 7.723, "b": 7.587, "c": 6.26, "beta": 119.99}, "sites": [["Ag", "2a", 0, 0, 0], ["Ag", "4b", 0.0086, 0.2142, 0.6043], ["Hf", "2a", 0.5547, 0, 0.1056], ["F", "2a", 0.3402, 0, 0.2049], ["F", "2a", 0.6288, 0, 0.8291], ["F", "2a", 0.8664, 0, 0.2779], ["F", "4b", 0.1432, 0.2883, 0.3343], ["F", "4b", 0.364, 0.1878, 0.8619]], "relaxed_in": "r²SCAN", "starting_structure": "a calculated one from the Alexandria database", "slab": {"atoms": 66, "thickness_A": 18.6, "surface_cell": {"a": 6.66, "b": 7.72, "gamma": 96.3}}}, "values": {"mean_surface_energy_J_per_m2": null, "ionisation_energy_eV": null, "electron_affinity_eV": null}, "ground_state": {"method": "r²SCAN", "program": "dft", "energy_above_hull_meV_per_atom": 14, "magnetic_order": "none"}, "notes_on_the_results": {"notes": ["As cut, the slab has an electric field inside, from a polar cut or from charge that passes between its sides, and it wasn't relaxed. Another termination of this face needn't have one. Such a field tilts a slab's levels, and makes its energy depend on its thickness. So its figures are unreliable, and none is given as a value.", "The cut breaks 15.7 Ag–F (2.40 to 2.56 Å) bonds per nm², besides 3.9 Ag–F (2.84 Å) contacts, for the two new faces together."], "on_the_method": {"known_error": "None applies, since it gives no value."}}, "run_times": {"this_property": ["The learned potential PET-OMat, first guess at the structure, which DFT may not use (11 atoms): 9 s on 4 vCPUs (AMD EPYC).", "The learned potential PET-OMat, screening and relaxations of candidate slabs, 6 runs (at most 128 atoms): from 56 s (1 face) to 8.3 min (14 faces) on 16 vCPUs, summing to 19 min.", "r²SCAN single point, 25 runs: from 17 s (22 atoms, 60 k-points) to 26 min (110 atoms, 54 k-points, cell with vacuum) on 16 vCPUs, summing to 2.1 h.", "r²SCAN single point, 8 runs: from 14 s (11 atoms, 80 k-points) to 58 s (33 atoms, 12 k-points, cell with vacuum) on 4 vCPUs (Intel Xeon), summing to 3.4 min.", "r²SCAN relaxation in a fixed cell, 2 runs (9 k-points, cell with vacuum, 7 steps): 33 s (33 atoms) and 47 s (55 atoms) on 16 vCPUs (Intel Xeon).", "r²SCAN single point with band energies (55 atoms, 12 k-points, bands at 20 k-points, cell with vacuum): 2.2 min on 16 vCPUs (Intel Xeon).", "r²SCAN single point with band energies, 2 runs (11 atoms, bands at 1 k-point): 10 s (45 k-points) and 11 s (60 k-points) on 4 vCPUs (Intel Xeon).", "HSE06 single point with band energies (11 atoms, 60 k-points, bands at 3 k-points): 27 s on 16 vCPUs (Intel Xeon).", "HSE06 single point (33 atoms, 4 k-points, cell with vacuum): 26 s on 16 vCPUs (Intel Xeon).", "Together these used 39 vCPU-hours.", "These runs were for 11 cuts of its faces together."]}}